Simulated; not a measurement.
{"formula": "C6H12MgO14P2", "space_group": "P-1", "property": "infrared spectrum", "method": {"name": "r²SCAN+rVV10, from the harmonic vibrations at Γ and the Born charges, with the response to a field in r²SCAN", "program": "dft", "known_error": "In our tests of r²SCAN on 200 measured infrared and Raman lines of 41 crystals, half of the frequencies were within 1.6% and nine in ten within 7%, soft ones worst, but no intensity was compared with a measurement."}, "notes": ["By symmetry, the optical modes are 51Ag, seen in Raman spectra alone; and 51Au, seen in infrared spectra alone.", "Only a few kinds of bond are examined in naming a mode's motion, so it may also stretch others.", "The lines are at their harmonic, transverse frequencies. Stability away from Γ wasn't calculated. Intensities are areas, averaged over directions and for a mole of the formula as it's written. A relative one has the largest as 100, and is null where symmetry forbids the line. Only the main shares of the kinetic energy are given.", "The remaining notes are on the crystal's structure and ground state.", "The gap in r²SCAN+rVV10 is typically 20 to 30% too narrow, by our tests."], "caution": "Some of these results are doubtful; see the notes after them.", "values": {"infrared_active_lines": 51, "strongest_line_cm-1": 2961, "its_intensity_km_per_mol": 6331, "total_intensity_km_per_mol": 28619, "highest_polar_longitudinal_frequency_cm-1": 3667, "lines": [{"frequency_cm-1": 59, "symmetry": "Ag", "relative_intensity": null, "raman_active": true, "kinetic_energy": "O 74%, C 23%"}, {"frequency_cm-1": 66, "symmetry": "Au", "relative_intensity": 0, "raman_active": false, "kinetic_energy": "O 74%", "motion": "turns C₃H₄PO₆ groups"}, {"frequency_cm-1": 81, "symmetry": "Au", "relative_intensity": 0, "raman_active": false, "kinetic_energy": "O 65%, C 20%", "motion": "turns C₃H₄PO₆ groups"}, {"frequency_cm-1": 94, "symmetry": "Ag", "relative_intensity": null, "raman_active": true, "kinetic_energy": "O 50%, C 38%", "motion": "bends C₃H₄PO₆ groups"}, {"frequency_cm-1": 107, "symmetry": "Ag", "relative_intensity": null, "raman_active": true, "kinetic_energy": "O 69%, P 17%", "motion": "shifts C₃H₄PO₆ groups"}, {"frequency_cm-1": 111, "symmetry": "Au", "relative_intensity": 0, "raman_active": false, "kinetic_energy": "O 48%, C 39%", "motion": "bends C₃H₄PO₆ groups"}, {"frequency_cm-1": 122, "symmetry": "Ag", "relative_intensity": null, "raman_active": true, "kinetic_energy": "O 62%, P 22%", "motion": "shifts C₃H₄PO₆ groups"}, {"frequency_cm-1": 123, "symmetry": "Ag", "relative_intensity": null, "raman_active": true, "kinetic_energy": "O 79%, C 15%"}, {"frequency_cm-1": 133, "symmetry": "Ag", "relative_intensity": null, "raman_active": true, "kinetic_energy": "O 77%, C 16%"}, {"frequency_cm-1": 137, "symmetry": "Au", "relative_intensity": 0, "raman_active": false, "kinetic_energy": "O 94%", "motion": "bends C₃H₄PO₆ groups"}, {"frequency_cm-1": 148, "symmetry": "Au", "relative_intensity": 0, "raman_active": false, "kinetic_energy": "O 52%, C 32%", "motion": "bends C₃H₄PO₆ groups"}, {"frequency_cm-1": 158, "symmetry": "Ag", "relative_intensity": null, "raman_active": true, "kinetic_energy": "O 61%, C 30%", "motion": "turns C₃H₄PO₆ groups"}, {"frequency_cm-1": 163, "symmetry": "Ag", "relative_intensity": null, "raman_active": true, "kinetic_energy": "O 80%", "motion": "bends C₃H₄PO₆ groups"}, {"frequency_cm-1": 168, "symmetry": "Au", "relative_intensity": 0, "raman_active": false, "kinetic_energy": "O 88%"}, {"frequency_cm-1": 176, "symmetry": "Ag", "relative_intensity": null, "raman_active": true, "kinetic_energy": "O 71%, P 17%"}, {"frequency_cm-1": 189, "symmetry": "Au", "relative_intensity": 0, "raman_active": false, "kinetic_energy": "O 66%, Mg 19%"}, {"frequency_cm-1": 199, "symmetry": "Ag", "relative_intensity": null, "raman_active": true, "kinetic_energy": "O 75%, C 18%", "motion": "bends C₃H₄PO₆ groups"}, {"frequency_cm-1": 208, "symmetry": "Au", "relative_intensity": 0, "raman_active": false, "kinetic_energy": "O 74%, C 18%", "motion": "bends C₃H₄PO₆ groups"}, {"frequency_cm-1": 230, "symmetry": "Ag", "relative_intensity": null, "raman_active": true, "kinetic_energy": "O 84%", "motion": "shifts H₂O groups"}, {"frequency_cm-1": 236, "symmetry": "Au", "relative_intensity": 0, "raman_active": false, "kinetic_energy": "O 81%"}, {"frequency_cm-1": 263, "symmetry": "Ag", "relative_intensity": null, "raman_active": true, "kinetic_energy": "O 72%, C 18%", "motion": "bends C₃H₄PO₆ groups"}, {"frequency_cm-1": 264, "symmetry": "Au", "relative_intensity": 4, "raman_active": false, "kinetic_energy": "O 70%", "motion": "bends C₃H₄PO₆ groups"}, {"frequency_cm-1": 283, "symmetry": "Ag", "relative_intensity": null, "raman_active": true, "kinetic_energy": "O 81%", "motion": "shifts H₂O groups"}, {"frequency_cm-1": 289, "symmetry": "Au", "relative_intensity": 2, "raman_active": false, "kinetic_energy": "O 70%, Mg 15%"}, {"frequency_cm-1": 311, "symmetry": "Ag", "relative_intensity": null, "raman_active": true, "kinetic_energy": "O 82%", "motion": "shifts H₂O groups"}, {"frequency_cm-1": 321, "symmetry": "Au", "relative_intensity": 1, "raman_active": false, "kinetic_energy": "Mg 45%, O 37%"}, {"frequency_cm-1": 333, "symmetry": "Au", "relative_intensity": 2, "raman_active": false, "kinetic_energy": "Mg 46%, O 41%"}, {"frequency_cm-1": 348, "symmetry": "Ag", "relative_intensity": null, "raman_active": true, "kinetic_energy": "O 69%, C 16%", "motion": "bends C₃H₄PO₆ groups"}, {"frequency_cm-1": 364, "symmetry": "Au", "relative_intensity": 1, "raman_active": false, "kinetic_energy": "O 56%, Mg 18%", "motion": "bends C₃H₄PO₆ groups"}, {"frequency_cm-1": 368, "symmetry": "Ag", "relative_intensity": null, "raman_active": true, "kinetic_energy": "O 73%", "motion": "bends C₃H₄PO₆ groups"}, {"frequency_cm-1": 374, "symmetry": "Au", "relative_intensity": 0, "raman_active": false, "kinetic_energy": "Mg 45%, O 43%", "motion": "stretches Mg–O"}, {"frequency_cm-1": 404, "symmetry": "Au", "relative_intensity": 4, "raman_active": false, "kinetic_energy": "O 42%, Mg 37%", "motion": "stretches Mg–O"}, {"frequency_cm-1": 423, "symmetry": "Au", "relative_intensity": 0, "raman_active": false, "kinetic_energy": "O 43%, C 33%, H 20%", "motion": "bends C₃H₄PO₆ groups"}, {"frequency_cm-1": 430, "symmetry": "Ag", "relative_intensity": null, "raman_active": true, "kinetic_energy": "O 57%, C 27%, H 15%", "motion": "bends C₃H₄PO₆ groups"}, {"frequency_cm-1": 446, "symmetry": "Au", "relative_intensity": 0, "raman_active": false, "kinetic_energy": "C 46%, O 33%, H 19%", "motion": "bends C₃H₄PO₆ groups"}, {"frequency_cm-1": 452, "symmetry": "Ag", "relative_intensity": null, "raman_active": true, "kinetic_energy": "C 46%, O 34%, H 18%", "motion": "bends C₃H₄PO₆ groups"}, {"frequency_cm-1": 468, "symmetry": "Ag", "relative_intensity": null, "raman_active": true, "kinetic_energy": "O 64%", "motion": "bends C₃H₄PO₆ groups"}, {"frequency_cm-1": 472, "symmetry": "Au", "relative_intensity": 2, "raman_active": false, "kinetic_energy": "O 69%, P 16%", "motion": "bends C₃H₄PO₆ groups"}, {"frequency_cm-1": 516, "symmetry": "Ag", "relative_intensity": null, "raman_active": true, "kinetic_energy": "O 58%, C 18%, H 17%", "motion": "bends C₃H₄PO₆ groups"}, {"frequency_cm-1": 522, "symmetry": "Au", "relative_intensity": 4, "raman_active": false, "kinetic_energy": "O 64%, P 26%", "motion": "bends C₃H₄PO₆ groups"}, {"frequency_cm-1": 542, "symmetry": "Au", "relative_intensity": 11, "raman_active": false, "kinetic_energy": "O 56%, H 21%", "motion": "bends C₃H₄PO₆ groups"}, {"frequency_cm-1": 545, "symmetry": "Ag", "relative_intensity": null, "raman_active": true, "kinetic_energy": "O 71%, P 22%", "motion": "bends C₃H₄PO₆ groups"}, {"frequency_cm-1": 555, "symmetry": "Ag", "relative_intensity": null, "raman_active": true, "kinetic_energy": "O 57%, P 26%", "motion": "bends C₃H₄PO₆ groups"}, {"frequency_cm-1": 563, "symmetry": "Au", "relative_intensity": 2, "raman_active": false, "kinetic_energy": "O 51%, H 23%, P 18%", "motion": "bends C₃H₄PO₆ groups"}, {"frequency_cm-1": 589, "symmetry": "Ag", "relative_intensity": null, "raman_active": true, "kinetic_energy": "H 68%, O 21%", "motion": "turns H₂O groups"}, {"frequency_cm-1": 594, "symmetry": "Au", "relative_intensity": 4, "raman_active": false, "kinetic_energy": "H 49%, O 33%"}, {"frequency_cm-1": 656, "symmetry": "Ag", "relative_intensity": null, "raman_active": true, "kinetic_energy": "O 51%, C 25%, H 22%", "motion": "bends C₃H₄PO₆ groups"}, {"frequency_cm-1": 662, "symmetry": "Au", "relative_intensity": 2, "raman_active": false, "kinetic_energy": "O 45%, C 28%, H 24%", "motion": "bends C₃H₄PO₆ groups"}, {"frequency_cm-1": 688, "symmetry": "Ag", "relative_intensity": null, "raman_active": true, "kinetic_energy": "H 87%", "motion": "turns H₂O groups"}, {"frequency_cm-1": 688, "symmetry": "Au", "relative_intensity": 6, "raman_active": false, "kinetic_energy": "H 82%", "motion": "turns H₂O groups"}, {"frequency_cm-1": 722, "symmetry": "Au", "relative_intensity": 0, "raman_active": false, "kinetic_energy": "H 69%, C 18%", "motion": "bends C₃H₄PO₆ groups"}, {"frequency_cm-1": 723, "symmetry": "Ag", "relative_intensity": null, "raman_active": true, "kinetic_energy": "H 69%, C 20%", "motion": "bends C₃H₄PO₆ groups"}, {"frequency_cm-1": 790, "symmetry": "Ag", "relative_intensity": null, "raman_active": true, "kinetic_energy": "O 52%, C 17%, P 15%", "motion": "stretches P–O"}, {"frequency_cm-1": 790, "symmetry": "Au", "relative_intensity": 3, "raman_active": false, "kinetic_energy": "O 56%, C 16%, P 15%", "motion": "stretches P–O"}, {"frequency_cm-1": 800, "symmetry": "Au", "relative_intensity": 1, "raman_active": false, "kinetic_energy": "C 76%, H 16%", "motion": "bends C₃H₄PO₆ groups"}, {"frequency_cm-1": 803, "symmetry": "Ag", "relative_intensity": null, "raman_active": true, "kinetic_energy": "C 51%, H 41%", "motion": "bends C₃H₄PO₆ groups"}, {"frequency_cm-1": 815, "symmetry": "Ag", "relative_intensity": null, "raman_active": true, "kinetic_energy": "H 64%, C 27%", "motion": "bends C₃H₄PO₆ groups"}, {"frequency_cm-1": 821, "symmetry": "Au", "relative_intensity": 1, "raman_active": false, "kinetic_energy": "H 87%", "motion": "bends C₃H₄PO₆ groups"}, {"frequency_cm-1": 860, "symmetry": "Ag", "relative_intensity": null, "raman_active": true, "kinetic_energy": "O 41%, H 30%, C 26%"}, {"frequency_cm-1": 871, "symmetry": "Au", "relative_intensity": 4, "raman_active": false, "kinetic_energy": "O 52%, C 24%, H 21%"}, {"frequency_cm-1": 902, "symmetry": "Au", "relative_intensity": 11, "raman_active": false, "kinetic_energy": "H 84%", "motion": "turns H₂O groups"}, {"frequency_cm-1": 904, "symmetry": "Ag", "relative_intensity": null, "raman_active": true, "kinetic_energy": "H 77%, O 19%", "motion": "turns H₂O groups"}, {"frequency_cm-1": 919, "symmetry": "Au", "relative_intensity": 0, "raman_active": false, "kinetic_energy": "H 65%, C 21%", "motion": "bends C₃H₄PO₆ groups"}, {"frequency_cm-1": 921, "symmetry": "Ag", "relative_intensity": null, "raman_active": true, "kinetic_energy": "H 70%, C 27%", "motion": "bends C₃H₄PO₆ groups"}, {"frequency_cm-1": 940, "symmetry": "Ag", "relative_intensity": null, "raman_active": true, "kinetic_energy": "O 65%, P 25%", "motion": "stretches P–O"}, {"frequency_cm-1": 941, "symmetry": "Au", "relative_intensity": 14, "raman_active": false, "kinetic_energy": "O 62%, P 20%, H 16%", "motion": "stretches P–O"}, {"frequency_cm-1": 977, "symmetry": "Ag", "relative_intensity": null, "raman_active": true, "kinetic_energy": "H 93%", "motion": "bends C₃H₄PO₆ groups"}, {"frequency_cm-1": 992, "symmetry": "Au", "relative_intensity": 8, "raman_active": false, "kinetic_energy": "H 57%, O 30%", "motion": "bends C₃H₄PO₆ groups"}, {"frequency_cm-1": 1004, "symmetry": "Au", "relative_intensity": 7, "raman_active": false, "kinetic_energy": "H 67%, O 25%", "motion": "bends C₃H₄PO₆ groups"}, {"frequency_cm-1": 1006, "symmetry": "Ag", "relative_intensity": null, "raman_active": true, "kinetic_energy": "O 48%, H 34%, C 16%"}, {"frequency_cm-1": 1114, "symmetry": "Au", "relative_intensity": 20, "raman_active": false, "kinetic_energy": "O 67%, P 28%", "motion": "stretches P–O"}, {"frequency_cm-1": 1130, "symmetry": "Ag", "relative_intensity": null, "raman_active": true, "kinetic_energy": "O 67%, P 32%", "motion": "stretches P–O"}, {"frequency_cm-1": 1230, "symmetry": "Au", "relative_intensity": 9, "raman_active": false, "kinetic_energy": "C 54%, O 30%", "motion": "stretches C–O"}, {"frequency_cm-1": 1237, "symmetry": "Ag", "relative_intensity": null, "raman_active": true, "kinetic_energy": "C 43%, O 36%, H 17%", "motion": "stretches C–O"}, {"frequency_cm-1": 1239, "symmetry": "Au", "relative_intensity": 3, "raman_active": false, "kinetic_energy": "H 62%, O 26%", "motion": "bends C₃H₄PO₆ groups"}, {"frequency_cm-1": 1242, "symmetry": "Ag", "relative_intensity": null, "raman_active": true, "kinetic_energy": "H 54%, O 27%", "motion": "bends C₃H₄PO₆ groups"}, {"frequency_cm-1": 1264, "symmetry": "Ag", "relative_intensity": null, "raman_active": true, "kinetic_energy": "H 36%, O 35%, P 28%", "motion": "stretches P–O antisymmetrically"}, {"frequency_cm-1": 1282, "symmetry": "Au", "relative_intensity": 24, "raman_active": false, "kinetic_energy": "O 38%, P 32%, H 30%", "motion": "stretches P–O antisymmetrically"}, {"frequency_cm-1": 1326, "symmetry": "Ag", "relative_intensity": null, "raman_active": true, "kinetic_energy": "C 54%, H 26%, O 20%", "motion": "stretches C–O"}, {"frequency_cm-1": 1326, "symmetry": "Au", "relative_intensity": 19, "raman_active": false, "kinetic_energy": "C 43%, H 37%, O 20%"}, {"frequency_cm-1": 1416, "symmetry": "Au", "relative_intensity": 1, "raman_active": false, "kinetic_energy": "H 83%, C 15%", "motion": "bends C₃H₄PO₆ groups"}, {"frequency_cm-1": 1419, "symmetry": "Ag", "relative_intensity": null, "raman_active": true, "kinetic_energy": "H 82%, C 16%", "motion": "bends C₃H₄PO₆ groups"}, {"frequency_cm-1": 1471, "symmetry": "Ag", "relative_intensity": null, "raman_active": true, "kinetic_energy": "H 43%, C 38%, O 19%"}, {"frequency_cm-1": 1489, "symmetry": "Au", "relative_intensity": 5, "raman_active": false, "kinetic_energy": "H 50%, C 41%", "motion": "bends C₃H₄PO₆ groups"}, {"frequency_cm-1": 1651, "symmetry": "Au", "relative_intensity": 19, "raman_active": false, "kinetic_energy": "H 47%, C 47%"}, {"frequency_cm-1": 1665, "symmetry": "Ag", "relative_intensity": null, "raman_active": true, "kinetic_energy": "C 72%, H 17%"}, {"frequency_cm-1": 1665, "symmetry": "Au", "relative_intensity": 1, "raman_active": false, "kinetic_energy": "H 54%, C 41%"}, {"frequency_cm-1": 1672, "symmetry": "Ag", "relative_intensity": null, "raman_active": true, "kinetic_energy": "H 79%", "motion": "bends H₂O groups"}, {"frequency_cm-1": 1677, "symmetry": "Ag", "relative_intensity": null, "raman_active": true, "kinetic_energy": "C 62%, H 29%"}, {"frequency_cm-1": 1715, "symmetry": "Au", "relative_intensity": 9, "raman_active": false, "kinetic_energy": "C 68%, O 26%", "motion": "stretches C–O"}, {"frequency_cm-1": 2861, "symmetry": "Ag", "relative_intensity": null, "raman_active": true, "kinetic_energy": "H 92%", "motion": "stretches O–H"}, {"frequency_cm-1": 2961, "symmetry": "Au", "relative_intensity": 100, "raman_active": false, "kinetic_energy": "H 94%", "motion": "stretches O–H"}, {"frequency_cm-1": 3032, "symmetry": "Ag", "relative_intensity": null, "raman_active": true, "kinetic_energy": "H 94%", "motion": "stretches O–H"}, {"frequency_cm-1": 3033, "symmetry": "Au", "relative_intensity": 73, "raman_active": false, "kinetic_energy": "H 94%", "motion": "stretches O–H"}, {"frequency_cm-1": 3173, "symmetry": "Ag", "relative_intensity": null, "raman_active": true, "kinetic_energy": "H 94%", "motion": "stretches O–H"}, {"frequency_cm-1": 3181, "symmetry": "Au", "relative_intensity": 44, "raman_active": false, "kinetic_energy": "H 94%", "motion": "stretches O–H"}, {"frequency_cm-1": 3191, "symmetry": "Ag", "relative_intensity": null, "raman_active": true, "kinetic_energy": "H 95%", "motion": "stretches C–H symmetrically"}, {"frequency_cm-1": 3192, "symmetry": "Au", "relative_intensity": 12, "raman_active": false, "kinetic_energy": "H 95%", "motion": "stretches C–H symmetrically"}, {"frequency_cm-1": 3291, "symmetry": "Ag", "relative_intensity": null, "raman_active": true, "kinetic_energy": "H 89%", "motion": "stretches C–H antisymmetrically"}, {"frequency_cm-1": 3292, "symmetry": "Au", "relative_intensity": 0, "raman_active": false, "kinetic_energy": "H 89%", "motion": "stretches C–H antisymmetrically"}, {"frequency_cm-1": 3659, "symmetry": "Au", "relative_intensity": 14, "raman_active": false, "kinetic_energy": "H 94%", "motion": "stretches O–H"}, {"frequency_cm-1": 3663, "symmetry": "Ag", "relative_intensity": null, "raman_active": true, "kinetic_energy": "H 94%", "motion": "stretches O–H"}]}, "structure": {"cell": {"a": 5.046, "b": 5.302, "c": 11.8, "alpha": 87.04, "beta": 88.69, "gamma": 86.47}, "sites": [["Mg", "1a", 0, 0, 0], ["H", "2i", 0.0604, 0.9954, 0.4005], ["H", "2i", 0.2127, 0.1545, 0.7996], ["H", "2i", 0.3022, 0.0626, 0.2839], ["H", "2i", 0.3783, 0.7563, 0.8361], ["H", "2i", 0.4515, 0.3053, 0.5551], ["H", "2i", 0.4408, 0.1263, 0.8883], ["C", "2i", -0.0195, 0.6417, 0.6744], ["C", "2i", 0.1358, 0.1261, 0.3364], ["C", "2i", 0.209, 0.5689, 0.5989], ["P", "2i", 0.2663, 0.4928, 0.1354], ["O", "2i", 0.0879, 0.5482, 0.2494], ["O", "2i", 0.1576, 0.2845, 0.0755], ["O", "2i", 0.2747, 0.7527, 0.0784], ["O", "2i", 0.2794, 0.0471, 0.8632], ["O", "2i", 0.2979, 0.3313, 0.6106], ["O", "2i", 0.3009, 0.7243, 0.5302], ["O", "2i", 0.4486, 0.5823, 0.8188]], "relaxed_in": "r²SCAN+rVV10", "starting_structure": "a measured one from the Crystallography Open Database"}, "ground_state": {"method": "r²SCAN+rVV10", "program": "dft", "energy_above_hull_meV_per_atom": 132, "magnetic_order": "none"}, "notes_on_the_results": {"notes": ["The Born charges, as means over directions and each element's atoms, are 2.28 for Mg, 0.53 for H, 0.62 for C, 3.29 for P and −1.35 for O. A line's dipole needn't follow from the mean Born charges, since their principal values run from 0.04 to 1.77 for H, from −0.49 to 2.52 for C and from −2.64 to −0.48 for O.", "A proton lies in a short hydrogen bond, which harmonic vibrations describe poorly.", "The remaining notes are on the crystal's structure and ground state.", "Its volume ends 6% smaller than in the measured structure from which it began. The calculation leaves out thermal and zero-point expansion."]}, "run_times": {"this_property": ["r²SCAN+rVV10 finite-difference Γ-point phonons with their ground state (35 atoms, 32 k-points): 10 min on 16 vCPUs (Intel Xeon).", "r²SCAN DFPT permittivity and Born charges with their ground state (35 atoms, 32 k-points, further k-points of its own for the field's response): 10 s on 16 vCPUs (AMD EPYC).", "Together these used 2.7 vCPU-hours."]}}